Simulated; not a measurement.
{"formula": "As2S3", "space_group": "P-1", "property": "pair of antisites", "of": {"defect": "As and S on each other's sites", "charge": 0}, "method": {"name": "r²SCAN+rVV10 supercell, relaxed in a fixed cell", "program": "dft", "known_error": "It wasn't checked against measurement; in our tests larger cells changed it by up to 0.52 eV, and may change it by more where the two atoms aren't neighbours or leave their sites."}, "notes": ["Two nearby atoms of unlike elements, from among As and S, were exchanged in a supercell of 60 atoms that repeats every 10.5 Å, and all atoms were relaxed in the fixed cell.", "Only the neutral defect was calculated, though in a crystal with a gap a charged one may cost less.", "An element's sites are numbered in the order in which the structure lists them.", "The remaining notes are on the crystal's structure and ground state.", "A real form can lie above another if it is made at high pressure or temperature. DFT can also misrank two forms, as r²SCAN puts rutile above anatase, and hcp Co above bcc.", "The gap in r²SCAN+rVV10 is typically 20 to 30% too narrow, by our tests."], "structure": {"cell": {"a": 5.759, "b": 8.807, "c": 10.266, "alpha": 77.9, "beta": 76.19, "gamma": 89.85}, "sites": [["As", "2i", 0.0648, 0.1369, 0.3318], ["As", "2i", 0.1881, 0.8271, 0.1626], ["As", "2i", 0.3766, 0.6764, 0.8339], ["As", "2i", 0.3911, 0.3616, 0.6723], ["S", "2i", 0.0543, 0.2759, 0.6262], ["S", "2i", 0.0985, 0.0804, 0.1213], ["S", "2i", 0.2475, 0.4236, 0.881], ["S", "2i", 0.2427, 0.3802, 0.2523], ["S", "2i", 0.311, 0.7761, 0.6228], ["S", "2i", 0.4986, 0.1182, 0.7556]], "relaxed_in": "r²SCAN+rVV10", "starting_structure": "a measured one from the Crystallography Open Database"}, "values": {"energy_to_exchange_two_nearby_atoms_eV": 1.48}, "ground_state": {"method": "r²SCAN+rVV10", "program": "dft", "energy_above_hull_meV_per_atom": 6, "magnetic_order": "none"}, "notes_on_the_results": {"notes": ["The cheapest pair is As4–S2 (5.27 Å), whose exchange takes 1.48 eV.", "The mean distance to the atoms that were nearest to each site goes from 2.28 to 2.46 Å with S on As4's site (3 S, which end at 2.05 to 3.27 Å) and from 2.27 to 2.47 Å with As on S2's site (2 As). Those atoms are each site's nearest before the swap, and needn't be so afterwards. The distances that shorten by 0.4 Å or more, to under 3.6 Å, are 1 As–S from 3.24 to 2.27 Å, 1 As–S from 3.84 to 3.21 Å and 1 As–S from 4.38 to 3.46 Å. One S atom moves by 1.3 Å.", "The crystal's gap in r²SCAN+rVV10 is 2.03 eV, and the swap leaves no level deep in it, and no free electrons or holes.", "A learned potential (PET-OMat) gave DFT its first guesses, and found no other low minimum by pushing the atoms around this pair, leaving aside any in which it goes back. Also relaxed: As1–S3 (5.28 Å), 0.04 eV higher; As2–S1 (2.28 Å), 0.51 eV higher; As3–S5 (2.28 Å), 0.52 eV higher; As3–S4 (2.26 Å), 0.53 eV higher; As3–S3 (2.27 Å), 0.56 eV higher; As2–S6 (2.26 Å), 0.56 eV higher; As4–S1 (2.27 Å), 0.57 eV higher; As2–S2 (2.26 Å), 0.58 eV higher; As4–S3 (2.28 Å), 0.59 eV higher; As1–S2 (2.28 Å), 0.60 eV higher; As1–S5 (2.27 Å), 0.61 eV higher; As4–S6 (2.28 Å), 0.64 eV higher; and 4 more. Further pairs were relaxed only with that potential, which puts As4–S2 (4.62 Å), As4–S4 (3.43 Å), As1–S6 (3.45 Å) and 18 more higher, though it can misrank them. The relaxation kept any symmetry that the pair has, which may be all that stops its atoms from going back.", "The remaining notes are on the crystal's structure and ground state.", "The crystal lies 6 meV per atom above another structure of this formula, a measured one (COD 9008211) in space group P2_1/c."]}, "run_times": {"this_property": ["The learned potential PET-OMat, relaxations of a supercell with an antisite pair (60 atoms, 38 defect positions): 2.0 min on 16 vCPUs (AMD EPYC).", "r²SCAN+rVV10 relaxation in a fixed cell, 18 runs (60 atoms, 4 k-points): from 29 s (8 steps) to 45 s (9 steps) on 16 vCPUs (AMD EPYC), summing to 11 min.", "r²SCAN+rVV10 single point, 38 runs: from 13 s (20 atoms, 36 k-points) to 35 s (60 atoms, 12 k-points) on 16 vCPUs (AMD EPYC), summing to 17 min.", "r²SCAN+rVV10 single point (20 atoms, 12 k-points): 10 s on 4 vCPUs (AMD EPYC).", "Together these used 8.1 vCPU-hours.", "Its runs, timed or not, include those on the perfect crystal."]}}